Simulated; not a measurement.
{"material": "amorphous Fe₄₃Co₃₄B₁₅Ta₈", "nominal_atomic_percent": {"B": 15.0, "Co": 34.0, "Fe": 43.0, "Ta": 8.0}, "how_its_cells_were_made": "The learned potential PET-OMat-S 1.0 cooled 4 melts of about 100 atoms (starting temperature 2800 to 3300 K) at 77 to 92 K/ps, with its pressure corrected to DFT's, to 45% of their starting temperature, and then to 300 K in a few ps. VASP, in r²SCAN at one k-point, with collinear spin from a ferromagnetic start, then relaxed each glass's atoms and volume at 0 K. So fast a quench leaves more disorder than a real glass has, and the composition may really crystallise or unmix.", "cell": "Number 1 of 4. One cell's values scatter about the glass's.", "atoms_in_the_cell": {"B": 15, "Co": 33, "Fe": 42, "Ta": 8}, "structure": {"method": "A learned potential's quench, relaxed in r²SCAN by VASP.", "cubic_cell_side_angstrom": 10.269, "positions_angstrom": {"B": [[2.03, 2.73, 6.13], [7.19, 2.63, 7.25], [8.97, 7.34, 1.29], [9.65, 8.49, 6.45], [7.24, 5.45, 8.3], [5.73, 6.24, 3.28], [9.65, 4.98, 4.21], [5.04, 3.25, 0.8], [1.83, 5.15, 2.31], [4.64, 0.3, 10.2], [7.29, 7.56, 0.75], [10.21, 5.43, 7.62], [9.6, 0.46, 0.12], [1.8, 3.51, 9.49], [4.77, 7.75, 2.89]], "Co": [[5.36, 1.43, 1.48], [0.8, 7.08, 1.58], [8.13, 5.9, 10.08], [5.81, 4.18, 7.45], [10.07, 0.27, 6.17], [7.64, 0.94, 0.34], [5.06, 9.7, 3.23], [2.06, 7.65, 9.42], [7.82, 3.63, 8.99], [3.22, 2.29, 2.37], [6.64, 6.26, 6.58], [9.06, 9.73, 1.92], [9.49, 2.25, 1.34], [6.11, 0.96, 6.85], [0.1, 2.51, 5.47], [1.24, 6.16, 3.87], [7.76, 7.86, 5.52], [5.19, 7.62, 4.95], [0.67, 3.54, 3.38], [0.97, 7.2, 7.27], [3.94, 6.38, 9.73], [3.04, 8.44, 3.89], [0.66, 9.14, 0.41], [9.38, 7.15, 3.36], [8.38, 3.45, 3.59], [0.85, 1.6, 9.54], [4.39, 8.62, 9.6], [3.68, 6.09, 3.24], [6.07, 9.32, 0.98], [6.42, 9.96, 8.97], [3.52, 4.27, 6.64], [0.56, 3.25, 7.7], [5.6, 8.64, 7.09]], "Fe": [[9.81, 5.07, 1.84], [0.97, 9.03, 2.93], [8.46, 8.84, 9.81], [2.78, 2.39, 8.1], [4.01, 1.96, 6.14], [1.42, 3.29, 1.22], [7.37, 3.32, 1.1], [5.07, 5.28, 5.14], [3.99, 9.84, 5.59], [3.7, 4.69, 1.37], [5.95, 4.91, 10.02], [1.16, 0.9, 1.58], [1.33, 8.78, 5.49], [7.51, 5.67, 4.36], [2.46, 10.09, 9.57], [3.06, 8.49, 7.4], [3.91, 4.13, 9.2], [6.43, 7.44, 9.05], [5.59, 4.04, 2.76], [9.99, 4.16, 9.71], [3.35, 10.12, 1.72], [4.5, 6.34, 7.52], [3.31, 2.02, 0.08], [8.66, 7.02, 7.77], [5.41, 6.76, 1.23], [8.2, 1.49, 5.56], [1.98, 5.27, 8.18], [9.85, 1.27, 3.54], [4.23, 0.33, 8.07], [7.94, 9.47, 7.22], [2.8, 6.53, 5.63], [7.47, 5.64, 2.0], [1.79, 5.43, 0.24], [9.09, 9.41, 4.43], [4.75, 1.52, 3.92], [10.2, 6.77, 9.61], [9.76, 6.56, 5.61], [1.94, 0.53, 7.03], [6.55, 9.92, 5.04], [1.05, 4.71, 5.81], [0.22, 9.32, 8.29], [3.03, 7.69, 1.45]], "Ta": [[6.31, 3.09, 5.1], [2.07, 0.97, 4.28], [5.8, 2.17, 9.16], [8.88, 1.42, 8.31], [7.13, 8.15, 2.99], [7.34, 1.05, 2.93], [8.57, 4.3, 6.49], [3.04, 3.87, 4.21]]}}, "density": {"method": "The volume that VASP's r²SCAN gave after the learned potential's quench.", "known_error": "Against 31 measured amorphous metals it was 3% high on average, and its root-mean-square error in a change was 9%.", "g_per_cm3": 9.05}}